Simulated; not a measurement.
{"formula": "RhPd3Ge2", "space_group": "Pmc2_1", "property": "electric field gradients and quadrupole couplings", "method": {"name": "r²SCAN", "program": "our DFT code", "known_error": "In our tests on 74 crystals, 83 quadrupole couplings of various elements lay typically 10% from the measured ones, and within 25% four times in five, though small ones can be far off."}, "notes": ["The gradients are for atoms at rest. Vzz is the tensor's principal value of largest size. A coupling is the size of eQVzz/h, for the isotope's tabulated quadrupole moment Q (Stone, IAEA, INDC(NDS)-0833, 2021). A site's number counts its element's sites in the structure's order."], "caution": "Some of these results are doubtful; see the notes after them.", "values": {"sites": {"Pd1": {"Vzz_1e21_V_per_m2": 2.7, "asymmetry": 0.44, "isotope": "105Pd", "quadrupole_coupling_size_MHz": 43.0, "highest_NQR_line_MHz": 12.5}, "Pd2": {"Vzz_1e21_V_per_m2": 2.17, "asymmetry": 0.75, "isotope": "105Pd", "quadrupole_coupling_size_MHz": 34.7, "highest_NQR_line_MHz": 9.56}, "Pd3": {"Vzz_1e21_V_per_m2": 1.2, "asymmetry": 0.89, "isotope": "105Pd", "quadrupole_coupling_size_MHz": 19.1, "highest_NQR_line_MHz": 5.14}, "Rh": {"Vzz_1e21_V_per_m2": 1.72, "asymmetry": 0.87}, "Ge1": {"Vzz_1e21_V_per_m2": 4.6, "asymmetry": 0.02, "Vzz_axis": "at 69° to its shortest bond (to Pd)", "isotope": "73Ge", "quadrupole_coupling_size_MHz": 21.8, "highest_NQR_line_MHz": 3.64}, "Ge2": {"Vzz_1e21_V_per_m2": -3.75, "asymmetry": 0.69, "Vzz_axis": "towards a neighbouring Pd", "isotope": "73Ge", "quadrupole_coupling_size_MHz": 17.7, "highest_NQR_line_MHz": 2.84}}}, "structure": {"cell": {"a": 3.921, "b": 7.627, "c": 5.911}, "sites": [["Pd", "2a", 0, 0.0723, 0], ["Pd", "2a", 0, 0.313, 0.3933], ["Pd", "2b", 0.5, 0.1815, 0.6869], ["Rh", "2b", 0.5, 0.4274, 0.0716], ["Ge", "2a", 0, 0.3746, 0.8084], ["Ge", "2b", 0.5, 0.1368, 0.2662]], "relaxed_in": "r²SCAN", "starting_structure": "a guess, made by putting other elements into a known structure and scaling its cell"}, "ground_state": {"method": "r²SCAN", "program": "our DFT code", "energy_above_hull_meV_per_atom": 17, "magnetic_order": "none"}, "notes_on_the_results": {"notes": ["By Löwdin's projections, Ge1's p orbital along the axis of Vzz holds 0.89 electrons, and the two across it 0.95 each on average; Ge2's p orbital along the axis of Vzz holds 0.97 electrons, and the two across it 0.92 each on average. These counts move charge from anions to cations, so they compare only between sites with like neighbours, and to about 0.03 electron. In our tests an imbalance of under 0.2 electron followed the gradient poorly.", "The gradient at Pd1, Pd2 and Pd3 is what is left of large parts that cancel. In our repeats of gradients over 0.3 × 10²¹ V/m² that passed our other checks, our DFT code's and VASP's sizes differed by over a quarter at 3 of 36 sites of Pd and 12 of 55 of Pt.", "At Pd1, Pd2, Pd3 and Rh, a coarser mesh of k-points may change the gradient by up to a quarter, or by 0.04 × 10²¹ V/m² where it is small.", "Where the asymmetry is near 1, Vzz's sign and axis say little."]}, "run_times": {"this_property": ["Our DFT code, r²SCAN single point with electric field gradients (12 atoms, 1,056 k-points): 52 s on 16 vCPUs (Intel Xeon).", "Our DFT code, r²SCAN single point with electric field gradients (12 atoms, 500 k-points): 85 s on 4 vCPUs (Intel Xeon).", "Our DFT code, r²SCAN single point (12 atoms, 500 k-points): 1.7 min on 4 vCPUs (Intel Xeon).", "Together these used 26 vCPU-minutes."]}}